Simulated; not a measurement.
{"formula": "Ca2Pt4ZnGe3", "space_group": "P-4m2", "property": "relaxed structure and formation energy", "method": {"name": "r²SCAN", "program": "our DFT code", "known_error": "On alloys and other crystals with few anions or none in our tests, it missed measured formation enthalpies by 0.05 eV per atom and volumes by 1.5% on average. Its competing phases and elements may have used any of our builds. Put on one zero, their energies agreed within 0.13 meV per atom in nine of ten, but about one magnetic run in fifty ended in another state."}, "notes": ["A learned potential took the relaxation's first steps, and DFT finished it. No distortion of lower symmetry was looked for, except any that an order of spins or orbitals brings, so the crystal may be unstable against one.", "The values with spin–orbit coupling rest on a further run, with no atom moved. All the others leave it out. In our tests on six compounds, our DFT code and VASP differed by 0.01 eV per atom on average in the coupling's effect on the formation energy.", "The hull is built from a list of measured and predicted phases of these elements, in the same method. Most of those were relaxed by a learned potential and then loosely by DFT, which in a few left the potential's cell as it was.", "In our tests the cohesive energies of 22 transition metals missed by 0.4 eV per atom on average, and a compound carries its elements' errors in proportion.", "The states at the Fermi level are averaged over about 0.1 eV.", "A label such as Pt1 counts that element's sites, in the structure's order.", "The formation energy is relative to fcc Ca, fcc Pt, hcp Zn and diamond Ge.", "Our list of phases has no other structure of this formula, so none was compared."], "caution": "Some of these results are doubtful; see the notes after them.", "structure": {"cell": {"a": 4.239, "c": 10.352}, "sites": [["Ca", "2g", 0, 0.5, 0.2526], ["Pt", "1a", 0, 0, 0], ["Pt", "1b", 0.5, 0.5, 0], ["Pt", "2g", 0, 0.5, 0.6336], ["Zn", "1c", 0.5, 0.5, 0.5], ["Ge", "1d", 0, 0, 0.5], ["Ge", "2g", 0, 0.5, 0.8677]], "relaxed_in": "r²SCAN", "before_relaxation": {"source": "a calculated one from the Alexandria database", "space_group": "P-4m2", "cell": {"a": 4.279, "c": 10.455}, "sites": [["Ca", "2g", 0, 0.5, 0.2521], ["Pt", "1a", 0, 0, 0], ["Pt", "1b", 0.5, 0.5, 0], ["Pt", "2g", 0, 0.5, 0.6343], ["Zn", "1c", 0.5, 0.5, 0.5], ["Ge", "1d", 0, 0, 0.5], ["Ge", "2g", 0, 0.5, 0.8684]]}}, "values": {"formation_energy_eV_per_atom": -0.845, "energy_above_hull_meV_per_atom": 0, "cohesive_energy_eV_per_atom": 4.84, "band_gap_eV": 0.0, "states_at_fermi_level_per_eV_per_atom": 0.5, "unenhanced_sommerfeld_coefficient_mJ_per_K2_per_mol_of_atoms": 1.18, "density_g_per_cm3": 10.21, "volume_Å3_per_atom": 18.6, "magnetic_order": "none", "formation_energy_with_spin_orbit_eV_per_atom": -0.823, "band_gap_with_spin_orbit_eV": 0.0, "states_at_fermi_level_with_spin_orbit_per_eV_per_atom": 0.51, "dimensions_of_bonding": 3, "is_polar": false, "nearest_neighbours_Å": {"Pt–Ge": 2.42, "Pt–Zn": 2.53, "Ca–Pt": 3.22}, "neighbours": {"Ca": "8 Pt (4 at 3.22 and 4 at 3.37 Å), 6 Ge (4 at 3.25 and 2 at 3.32 Å) and 2 Zn at 3.32 Å [1 more Ge at 3.98 Å]", "Pt1 and Pt2": "4 Ge at 2.52 Å, 4 Pt at 3.00 Å and 4 Ca at 3.37 Å", "Pt3": "3 Ge (1 at 2.42 and 2 at 2.53 Å), 2 Zn at 2.53 Å and 4 Ca at 3.22 Å", "Zn": "4 Pt at 2.53 Å, 4 Ge at 3.00 Å and 4 Ca at 3.32 Å [distorted cuboctahedron]", "Ge1": "4 Pt at 2.53 Å, 4 Zn at 3.00 Å and 4 Ca at 3.32 Å [distorted cuboctahedron]", "Ge2": "5 Pt (1 at 2.42 and 4 at 2.52 Å) and 4 Ca at 3.25 Å"}, "lowest_mixture_of_other_formulas": [{"formula": "CaPt2Ge2", "space_group": "P2_1/c", "share_of_atoms": 0.5, "formation_energy_eV_per_atom": -0.848, "structure_is_from": "OQMD"}, {"formula": "CaPtGe", "space_group": "Pnma", "share_of_atoms": 0.3, "formation_energy_eV_per_atom": -0.979, "structure_is_from": "the Materials Project"}, {"formula": "PtZn", "space_group": "P4/mmm", "share_of_atoms": 0.2, "formation_energy_eV_per_atom": -0.632, "structure_is_from": "the Materials Project"}], "energy_above_that_mixture_meV_per_atom": -1}, "notes_on_the_results": {"notes": ["In a separate calculation of its elastic constants at 0 K, a strain lowered the structure's energy, so it came out mechanically unstable. These values are for it undistorted.", "The relaxed crystal is itself among the listed phases, one from Alexandria.", "No lower state came from starting with parallel or opposed spins."]}, "run_times": {"relaxation_and_ground_state": ["The learned potential PET-MAD, first guess at the structure, which DFT may not use (10 atoms): 16 s on 4 vCPUs (Intel Xeon).", "Our DFT code, r²SCAN single point, 9 runs (10 atoms): from 13 s (196 k-points, light settings) to 28 s (486 k-points) on 4 vCPUs (AMD EPYC), summing to 3.0 min.", "Our DFT code, r²SCAN single point, 3 runs (20 atoms, spin-polarised, light settings): from 17 s (98 k-points) to 33 s (128 k-points) on 16 vCPUs (AMD EPYC), summing to 71 s.", "Our DFT code, r²SCAN relaxation (10 atoms, 196 k-points, 7 steps): 30 s on 4 vCPUs (AMD EPYC).", "Our DFT code, r²SCAN relaxation (10 atoms, 486 k-points, 5 steps): 17 s on 16 vCPUs (AMD EPYC).", "Our DFT code, r²SCAN single point with band energies (10 atoms, 256 k-points, bands at 126 k-points): 15 s on 16 vCPUs (AMD EPYC).", "Our DFT code, r²SCAN single point with density of states (10 atoms, 147 k-points, 1,176-point k-mesh for the density of states): 37 s on 4 vCPUs (AMD EPYC).", "Our DFT code, r²SCAN+SOC single point with density of states (10 atoms, 147 k-points, 1,176-point k-mesh for the density of states): 44 s on 16 vCPUs (AMD EPYC).", "Together these used 57 vCPU-minutes."]}}